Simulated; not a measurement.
{"formula": "C6H11Cl13N2Zn6", "space_group": "C2", "property": "orbital make-up of the electronic states", "method": {"name": "r²SCAN+rVV10, with Löwdin's projections of the states", "program": "our DFT code", "known_error": "In our tests on 61 crystals, our DFT code and VASP agreed within 0.05 eV on a centre and 1 point on a share nine times in ten, but another choice of orbitals often changes a share by 10 to 60% of itself, and typically moves a centre by 0.1 eV, or by 0.3 for an early metal's d and 0.7 for a metal's p."}, "notes": ["Our DFT code projects the states on free atoms' orbitals, made orthogonal by Löwdin's method, and our own script averages over energy, so counts and shares are approximate.", "A shell's centre is the mean energy of the middle 80% of its filled states, over all its element's atoms, and its marks are the means around their 10% and 90% points. Its count includes its share of the bonds, so a formally empty shell has one too.", "In our tests against measurement (in arXiv:1505.05245 and arXiv:2007.11150), r²SCAN put the d states of Zn and Cd 1.6 to 3.2 eV too high.", "Energies are from the valence-band top, and states are counted down to −12 eV, or −17 for Zn 3d. A shell may have gaps between its marks, so its centre is a mean and needn't be a level. Weight in a distant band can pull a mark far out, and the centre too.", "The shares of the highest filled and the lowest empty state are means over any states that are degenerate with them. Those within 0.3 eV can differ, since a flatter band nearby can outweigh that state.", "The remaining notes are on the crystal's structure and ground state.", "The gap in r²SCAN+rVV10 is typically 20 to 30% too narrow, by our tests."], "caution": "Some of these results are doubtful; see the notes after them.", "values": {"filled_shells": {"N 2p": {"electrons_per_atom": 3.1, "centre_eV": -5.54, "lower_mark_eV": -10.3, "upper_mark_eV": -1.2}, "H 1s": {"electrons_per_atom": 0.7, "centre_eV": -5.05, "lower_mark_eV": -9.5, "upper_mark_eV": -2.4}, "Zn 3d": {"electrons_per_atom": 10.0, "centre_eV": -5.44, "lower_mark_eV": -5.9, "upper_mark_eV": -4.0}, "C 2p": {"electrons_per_atom": 2.9, "centre_eV": -4.55, "lower_mark_eV": -8.5, "upper_mark_eV": -0.9}, "Cl 3p": {"electrons_per_atom": 5.6, "centre_eV": -2.05, "lower_mark_eV": -4.7, "upper_mark_eV": -0.7}}, "shares_within_0.3_eV_of_the_valence_band_top_percent": {"C 2p": 76, "Cl 3p": 19, "N 2p": 4, "Zn 3d": 1, "the rest": 1}, "shares_within_0.3_eV_of_the_conduction_band_bottom_percent": {"Cl 3p": 17, "C 2p": 5, "H 1s": 3, "N 2p": 3, "the rest": 72}, "shares_of_the_highest_filled_state_percent": {"C 2p": 71, "Cl 3p": 23, "N 2p": 4, "Zn 3d": 1, "H 1s": 1, "the rest": 1}, "shares_of_the_lowest_empty_state_percent": {"Cl 3p": 16, "H 1s": 4, "C 2p": 2, "N 2p": 1, "the rest": 77}}, "structure": {"cell": {"a": 16.569, "b": 9.128, "c": 17.616, "beta": 108.12}, "sites": [["N", "4c", 0.0259, 0.0023, 0.2517], ["N", "4c", 0.0389, 0.209, 0.7528], ["H", "4c", -0.0025, 0.7467, 0.1682], ["H", "4c", 0.0182, 0.0676, 0.6508], ["H", "4c", 0.0564, 0.7384, 0.7597], ["H", "4c", 0.0487, 0.0167, 0.1382], ["H", "4c", 0.0306, 0.3971, 0.683], ["H", "4c", 0.0356, 0.2809, 0.8678], ["H", "4c", 0.036, 0.631, 0.252], ["H", "4c", 0.0713, 0.851, 0.3423], ["H", "4c", 0.1058, 0.4046, 0.7801], ["H", "4c", 0.1251, 0.8559, 0.2703], ["H", "4c", 0.1284, 0.2984, 0.7049], ["Zn", "4c", 0.1112, 0.4706, 0.5314], ["Zn", "4c", 0.115, 0.6504, 0.0399], ["Zn", "4c", 0.2128, 0.3299, 0.1501], ["Zn", "4c", 0.1997, 0.7933, 0.6439], ["Zn", "4c", 0.2236, 0.99, 0.0294], ["Zn", "4c", 0.2232, 0.1298, 0.5266], ["C", "4c", 0.0117, 0.0893, 0.7089], ["C", "4c", 0.0224, 0.0675, 0.1804], ["C", "4c", 0.0061, 0.7365, 0.2319], ["C", "4c", 0.0184, 0.1975, 0.8224], ["C", "4c", 0.0625, 0.858, 0.2784], ["C", "4c", 0.0784, 0.3354, 0.7283], ["Cl", "2a", 0, 0.8042, 0], ["Cl", "2b", 0, 0.3084, 0.5], ["Cl", "4c", 0.0911, 0.4755, 0.1205], ["Cl", "4c", 0.0773, 0.6501, 0.6043], ["Cl", "4c", 0.1319, 0.949, 0.5219], ["Cl", "4c", 0.1371, 0.175, 0.0324], ["Cl", "4c", 0.1347, 0.5463, 0.9303], ["Cl", "4c", 0.1364, 0.5668, 0.4229], ["Cl", "4c", 0.1898, 0.2021, 0.3963], ["Cl", "4c", 0.1829, 0.9202, 0.8991], ["Cl", "4c", 0.2223, 0.7954, 0.1117], ["Cl", "4c", 0.2214, 0.3315, 0.6039], ["Cl", "4c", 0.2483, 0.134, 0.231], ["Cl", "4c", 0.223, 0.99, 0.7242]], "relaxed_in": "r²SCAN+rVV10", "starting_structure": "a measured one from the Crystallography Open Database"}, "ground_state": {"method": "r²SCAN+rVV10", "program": "our DFT code", "energy_above_hull_meV_per_atom": 89, "magnetic_order": "none"}, "notes_on_the_results": {"notes": ["What a shell has below the lowest energy that is counted, as in the 2s bands of N, O and F, is left out, so its count can be short. That limit may run through a band here, so the marks and centres of N 2p may depend on it.", "The rest of the states lies in shells that aren't named, such as most elements' outer s, or in no orbital, as between the atoms. At the conduction-band bottom it is so large that the named shells are a poor description. Most metals' empty p shells aren't projected on, so their neighbours' counts and shares take in part of that weight."]}, "run_times": {"this_property": ["Our DFT code, r²SCAN+rVV10 single point with density of states (76 atoms, 4×4×4 k-mesh, 7×7×7 k-mesh for the density of states): 18 min on 16 vCPUs (AMD EPYC)."]}}